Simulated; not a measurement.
{"formula": "Zr4SiC2Sb", "space_group": "P-6m2", "property": "optical response and colour of a metal", "method": {"name": "r²SCAN", "program": "dft", "known_error": "In our tests on 21 metals, its reflectance near 633 nm missed the measured one by 4 percentage points in the median, but by 19 to 28 in copper, TiN and AuAl₂, and in an earlier test by 38 in VN."}, "notes": ["The spectrum is that of independent particles, without local fields or spin–orbit coupling. The free electrons' damping isn't calculated, but taken as 0.1 eV. The transitions between bands are smeared by 0.1 eV, and their lifetimes, which would smooth peaks and dips, are left out.", "A reflectance is a flat surface's at normal incidence, and the colour is that of its mirror reflection in daylight. They and ε are means over polarisations. The film is free-standing and has that mean ε, and the sunlight is AM1.5G. The sphere is far smaller than the wavelength, and a value for a range is a mean over photon energy.", "The lowest plasmon is taken as the first energy at which ε₁ rises through zero with an ε₂ under 2, or under 5 if that zero is sharp. The strongest peak of energy loss can lie far higher. Over 8 eV ε₁ often grazes zero, so the plasmon can be many eV wide, and another zero could have counted. Its energy hasn't been tested against measurement."], "structure": {"cell": {"a": 3.384, "c": 13.777}, "sites": [["Zr", "2g", 0, 0, 0.3332], ["Zr", "2h", "1/3", "2/3", 0.1498], ["Si", "1a", 0, 0, 0], ["C", "2i", "2/3", "1/3", 0.2424], ["Sb", "1d", "1/3", "2/3", 0.5]], "relaxed_in": "r²SCAN", "starting_structure": "a calculated one from the Open Quantum Materials Database"}, "values": {"unscreened_plasma_energy_of_free_electrons_eV": 4.55, "least_unscreened_plasma_energy_over_polarisations_eV": 3.3, "polarisation_of_plasmon_and_onset": "across c", "lowest_plasmon_eV": 18.38, "interband_onset_eV": null, "reflectance_percent": {"450 nm": 47, "550 nm": 48, "633 nm": 50, "650 nm": 51}, "permittivity_at_633_nm": {"ε1": 0.16, "ε2": 16}, "interband_ε2": {"0.5 eV": 59, "0.75 eV": 34, "1 eV": 26, "1.25 eV": 23, "1.5 eV": 22, "2 eV": 16, "3 eV": 14, "5 eV": 8.8}, "colour_CIELAB": {"L*": 75, "a*": 0, "b*": 1, "C*": 1}, "sunlight_absorbed_by_an_opaque_piece_percent": 44, "daylight_through_a_10_nm_film_percent": 28, "width_of_hyperbolic_range_eV": 0.0, "absorption_of_a_small_sphere_in_water_um2_per_um3": {"400 to 700 nm": 15, "700 to 1350 nm": 6.4}, "mean_interband_ε2_from_800_to_2500_nm": 30}, "ground_state": {"method": "r²SCAN", "program": "dft", "energy_above_hull_meV_per_atom": 102, "magnetic_order": "none"}, "notes_on_the_results": {"notes": ["The free electrons' plasma energy is 4.55 eV (5.1 across c and 3.3 along c). The plasmon is given for light polarised across c, where the crystal conducts best. That polarisation's ε₁ first rises through zero at 7.14 eV, but with an ε₂ of 5.2 that is too damped to count as a plasmon. The lowest zero that is sharp, or has little loss, is the plasmon at 18.38 eV.", "For light polarised across c, the ε₂ of the transitions between bands is already over 1 at 0.3 eV, the lowest energy that is looked at, so no onset is given. A clear window, in which it stays under 1 just above the plasmon, is looked for only where the plasmon lies under 5 eV.", "At 633 nm, by axis, ε is −2.8 + 19i across c and 6.1 + 12i along c. Depending on the polarisation, it reflects 56% across c and 40% along c, a contrast of 16 points.", "The absorption of a small sphere of it in water has no strong, clear peak between 0.5 and 5 eV, but rises to 52 μm² per μm³ by 5 eV. The sphere's plasmon needs ε₁ near −3.5 and a small ε₂.", "From 1.30 eV to 6.04 eV, ε₁ is negative for one polarisation and positive for another, and that is the widest of several such stretches. But to count as hyperbolic it has to be larger in size than ε₂ in both, and no such range is 0.05 eV wide. Within that stretch it comes nearest at 5.72 eV, where ε is −2.0 + 7.3i across c and 3.4 + 12i along c."]}, "run_times": {"this_property": ["r²SCAN single point with independent-particle optics (8 atoms, 676 k-points, 100 bands, k·p interpolation between the k-points): 68 s on 4 vCPUs (AMD EPYC)."]}}